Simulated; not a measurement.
{"material": "Mg(0001) on C(111) (diamond structure)", "family": "metal films on covalent crystals", "design": {"metal": "Mg(0001)", "substrate": "diamond(111)"}, "interface": "Mg(0001) on C(111) (diamond structure)", "metal_structure": "hcp", "model": "A clean film on a clean face, at 0 K. It is strained to a common cell with at least six of its atoms to a layer, and never to a smaller one or a multiple of that, even where the two lattices match, so it usually meets the face at many different sites. The work of adhesion is the work to part them, or twice the metal's surface energy if that is less. The contact angle follows from it by the Young–Dupré equation.", "method": "r²SCAN+rVV10 with PAW at 450 eV, in the DFT code. The learned potential PET-MAD searched for the face's reconstruction and the film's placing, and DFT relaxed the lowest that it found, with the ceramic's lower half held and the film's outer layers rigid. There is no dipole correction. The ceramic's surface energy is for a slab 32 Å thick, with four times the layers of the one under the film and all its atoms free, by r²SCAN+rVV10, with its own PAW datasets and a smooth cutoff centred on 450 eV, with a dipole correction and 0.05 eV of smearing. A slab half as thick gives the same within 1%. Each material's crystal, the ceramic's surface energy, the metal's and an insulator's band edges were calculated once beforehand, and aren't among this design's timed runs. The crystals and edges are from the DFT code, and a surface energy whose method isn't given above is from the DFT code.", "check_against_measurements": {"summary": "This method failed its check. The work of adhesion was compared with published wetting, mostly read at second hand. Nearly all is of liquid drops, whose works were divided by 0.78, the median ratio of the liquids' measured tensions to the calculated surface energies. On 27 pairs, changes were 0.65 J/m² off, where 0.45 was allowed and predicting none gives 0.61, and the values were 0.7 J/m² too high on average, perhaps because the measured faces were oxidised. Changes of metal on one crystal were 0.44 off, against 0.70, and changes of crystal 0.92, against 0.36. The angle was not scored, and the height and the barrier are unchecked. Only six of the listed crystals were compared, and no film of Sb, Bi or a compound.", "properties": {}}, "known_limit": "The work to part is the strained film's, while the metal's surface energy is the unstrained one. The contact angle, the cap on the work of adhesion and any interface energy therefore mix the two, and may be biased where the strain changes the film's area by over 5%, as it does in this cell. The size of that bias wasn't calculated.", "caution": "Some of these results are doubtful; see the notes after them.", "work_of_adhesion_J_per_m2": 0.9, "work_to_part_J_per_m2": 0.9, "work_to_part_before_sides_relax_J_per_m2": 1.21, "work_to_part_by_PET_MAD_J_per_m2": 0.63, "given_back_as_sides_relax_J_per_m2": {"film": 0.04, "ceramic": 0.27}, "contact_angle_degrees": 69, "metal_surface_energy_J_per_m2": 0.66, "ceramic_surface_energy_mean_of_both_faces_J_per_m2": 4.15, "first_layer_above_highest_ceramic_atom_angstrom": 2.04, "first_layer_to_nearest_ceramic_atom": {"Mg–C": {"least_angstrom": 2.25, "mean_angstrom": 2.4, "film_atoms": 7, "film_atoms_near_the_least": 6, "near_means_within_angstrom": 0.35}}, "in_the_top_angstrom_of_a_cell_of_the_bare_face": "4 C", "area_angstrom2": 65.8, "film_principal_strains": [0.0346, 0.0346], "angle_as_laid_between_film_shortest_in_plane_bond_and_face_shortest_repeat_degrees": 10.9, "k_mesh": [4, 4, 1], "electron_barrier_with_HSE06_edges_eV": 3.72, "ceramic_HSE06_gap_on_its_mesh_eV": 5.34, "barrier_range_over_the_middle_atoms_eV": 0.31, "barrier_definition": "The bulk's HSE06 conduction edge, lined up on the electrostatic potential at the slab's middle atoms, less the slab's r²SCAN+rVV10 Fermi level. The range is the span of those atoms' line-ups. That span is between single sites of a thin, relaxed slab, and isn't the mean's error. In 173 test designs the innermost atoms alone moved the mean by at most about 0.25 eV.", "bulk_HSE06_and_r2SCAN_edges_seconds_on_16_CPUs": 7, "structure_relaxed_by_PET_MAD": {"cell_angstrom": [[7.548, 4.358, 0.0], [-0.0, 8.715, 0.0], [0.0, 0.0, 27.842]], "elements": ["C", "C", "C", "C", "C", "C", "C", "C", "C", "C", "C", "C", "C", "C", "C", "C", "C", "C", "C", "C", "C", "C", "C", "C", "C", "C", "C", "C", "C", "C", "C", "C", "C", "C", "C", "C", "C", "C", "C", "C", "C", "C", "C", "C", "C", "C", "C", "C", "C", "C", "C", "C", "C", "C", "C", "C", "C", "C", "C", "C", "C", "C", "C", "C", "C", "C", "C", "C", "C", "C", "C", "C", "C", "C", "C", "C", "C", "C", "C", "C", "C", "C", "C", "C", "C", "C", "C", "C", "C", "C", "C", "C", "C", "C", "C", "C", "Mg", "Mg", "Mg", "Mg", "Mg", "Mg", "Mg", "Mg", "Mg", "Mg", "Mg", "Mg", "Mg", "Mg", "Mg", "Mg", "Mg", "Mg", "Mg", "Mg", "Mg", "Mg", "Mg", "Mg", "Mg", "Mg", "Mg", "Mg"], "positions_angstrom": [[3.088, 9.838, 5.502], [4.346, 3.302, 5.502], [5.604, 5.48, 5.502], [6.862, 7.659, 5.502], [0.572, 5.48, 5.502], [1.83, 7.659, 5.502], [5.7, 9.783, 6.195], [6.958, 11.962, 6.195], [0.668, 1.068, 6.195], [1.926, 3.247, 6.195], [3.184, 5.425, 6.195], [4.442, 7.604, 6.195], [1.863, 9.094, 5.5], [3.121, 2.557, 5.5], [4.379, 4.736, 5.5], [5.637, 6.915, 5.5], [6.895, 9.094, 5.5], [0.605, 6.915, 5.5], [4.274, 9.154, 6.2], [5.532, 11.333, 6.2], [6.79, 4.796, 6.2], [0.5, 2.618, 6.2], [1.758, 4.796, 6.2], [3.016, 6.975, 6.2], [1.195, 0.762, 7.734], [2.453, 2.941, 7.734], [3.711, 5.12, 7.734], [4.969, 7.299, 7.734], [6.227, 9.478, 7.734], [7.485, 11.657, 7.734], [3.811, 9.421, 7.754], [5.069, 11.6, 7.754], [6.327, 5.063, 7.754], [0.037, 2.884, 7.754], [1.295, 5.063, 7.754], [2.553, 7.242, 7.754], [0.0, 0.0, 8.259], [1.258, 2.179, 8.259], [2.516, 4.358, 8.259], [3.774, 6.537, 8.259], [5.032, 8.715, 8.259], [6.29, 10.894, 8.259], [2.516, 8.715, 8.259], [3.774, 2.179, 8.259], [5.032, 4.358, 8.259], [6.29, 6.537, 8.259], [-0.0, 4.358, 8.259], [1.258, 6.537, 8.259], [-0.002, 0.002, 9.914], [1.254, 2.183, 9.913], [2.511, 4.362, 9.911], [3.77, 6.539, 9.911], [5.03, 8.716, 9.912], [6.288, 10.896, 9.913], [2.505, 8.723, 9.745], [3.764, 2.184, 9.746], [5.025, 4.362, 9.745], [6.285, 6.54, 9.742], [-0.008, 4.363, 9.74], [1.248, 6.544, 9.741], [2.563, 10.141, 10.321], [3.824, 3.604, 10.318], [5.085, 5.781, 10.311], [6.344, 7.958, 10.309], [0.051, 5.781, 10.313], [1.305, 7.962, 10.322], [4.983, 10.196, 10.341], [6.244, 3.66, 10.344], [7.501, 5.838, 10.346], [1.207, 3.663, 10.338], [2.463, 5.842, 10.334], [3.723, 8.019, 10.336], [1.924, 1.806, 12.75], [3.178, 3.986, 12.709], [4.422, 6.164, 12.629], [5.676, 8.339, 12.621], [6.942, 10.511, 12.688], [0.675, 8.324, 12.772], [4.495, 10.475, 11.851], [5.766, 3.936, 11.849], [7.024, 6.116, 11.846], [0.731, 3.939, 11.842], [1.98, 6.119, 11.844], [3.233, 8.299, 11.852], [0.604, 1.107, 12.767], [1.884, 3.281, 12.689], [3.155, 5.45, 12.621], [4.409, 7.625, 12.62], [5.654, 9.801, 12.677], [6.901, 11.984, 12.732], [3.06, 9.853, 11.846], [4.332, 3.312, 11.844], [5.593, 5.49, 11.842], [6.849, 7.669, 11.836], [0.551, 5.492, 11.838], [1.803, 7.672, 11.844], [5.453, 8.331, 14.841], [7.716, 10.865, 14.782], [6.624, 13.813, 14.6], [9.784, 13.242, 14.602], [8.744, 16.201, 14.804], [11.99, 15.74, 14.571], [10.976, 10.082, 14.834], [6.922, 15.714, 17.214], [9.1, 9.484, 17.232], [8.054, 12.685, 17.235], [11.226, 12.009, 17.243], [10.249, 15.1, 17.206], [5.895, 10.169, 17.244], [12.389, 17.569, 17.197], [5.528, 8.278, 19.779], [7.684, 10.768, 19.779], [6.606, 13.88, 19.779], [9.84, 13.258, 19.779], [8.762, 16.37, 19.779], [11.997, 15.748, 19.779], [10.919, 10.145, 19.779], [6.965, 15.748, 22.342], [9.122, 9.523, 22.342], [8.043, 12.635, 22.342], [11.278, 12.013, 22.342], [10.2, 15.126, 22.342], [5.887, 10.145, 22.342], [12.356, 17.616, 22.342]]}, "structure_relaxed_by_DFT": {"cell_angstrom": [[7.548, 4.358, 0.0], [-0.0, 8.715, 0.0], [0.0, 0.0, 27.842]], "elements": ["C", "C", "C", "C", "C", "C", "C", "C", "C", "C", "C", "C", "C", "C", "C", "C", "C", "C", "C", "C", "C", "C", "C", "C", "C", "C", "C", "C", "C", "C", "C", "C", "C", "C", "C", "C", "C", "C", "C", "C", "C", "C", "C", "C", "C", "C", "C", "C", "C", "C", "C", "C", "C", "C", "C", "C", "C", "C", "C", "C", "C", "C", "C", "C", "C", "C", "C", "C", "C", "C", "C", "C", "C", "C", "C", "C", "C", "C", "C", "C", "C", "C", "C", "C", "C", "C", "C", "C", "C", "C", "C", "C", "C", "C", "C", "C", "Mg", "Mg", "Mg", "Mg", "Mg", "Mg", "Mg", "Mg", "Mg", "Mg", "Mg", "Mg", "Mg", "Mg", "Mg", "Mg", "Mg", "Mg", "Mg", "Mg", "Mg", "Mg", "Mg", "Mg", "Mg", "Mg", "Mg", "Mg"], "positions_angstrom": [[3.088, 9.838, 5.502], [4.346, 3.302, 5.502], [5.604, 5.48, 5.502], [6.862, 7.659, 5.502], [0.572, 5.48, 5.502], [1.83, 7.659, 5.502], [5.7, 9.783, 6.195], [6.958, 11.962, 6.195], [0.668, 1.068, 6.195], [1.926, 3.247, 6.195], [3.184, 5.425, 6.195], [4.442, 7.604, 6.195], [1.863, 9.094, 5.5], [3.121, 2.557, 5.5], [4.379, 4.736, 5.5], [5.637, 6.915, 5.5], [6.895, 9.094, 5.5], [0.605, 6.915, 5.5], [4.274, 9.154, 6.2], [5.532, 11.333, 6.2], [6.79, 4.796, 6.2], [0.5, 2.618, 6.2], [1.758, 4.796, 6.2], [3.016, 6.975, 6.2], [1.195, 0.762, 7.734], [2.453, 2.941, 7.734], [3.711, 5.12, 7.734], [4.969, 7.299, 7.734], [6.227, 9.478, 7.734], [7.485, 11.657, 7.734], [3.811, 9.421, 7.754], [5.069, 11.6, 7.754], [6.327, 5.063, 7.754], [0.037, 2.884, 7.754], [1.295, 5.063, 7.754], [2.553, 7.242, 7.754], [0.0, 0.0, 8.259], [1.258, 2.179, 8.259], [2.516, 4.358, 8.259], [3.774, 6.537, 8.259], [5.032, 8.715, 8.259], [6.29, 10.894, 8.259], [2.516, 8.715, 8.259], [3.774, 2.179, 8.259], [5.032, 4.358, 8.259], [6.29, 6.537, 8.259], [0.0, 4.358, 8.259], [1.258, 6.537, 8.259], [0.001, -0.001, 9.908], [1.257, 2.179, 9.907], [2.515, 4.359, 9.906], [3.773, 6.537, 9.907], [5.032, 8.715, 9.908], [6.29, 10.894, 9.909], [2.508, 8.72, 9.74], [3.767, 2.182, 9.742], [5.027, 4.36, 9.74], [6.286, 6.538, 9.737], [-0.005, 4.361, 9.734], [1.251, 6.541, 9.737], [2.566, 10.138, 10.319], [3.828, 3.6, 10.318], [5.089, 5.777, 10.315], [6.348, 7.955, 10.312], [0.055, 5.777, 10.313], [1.31, 7.959, 10.317], [4.984, 10.195, 10.344], [6.245, 3.657, 10.344], [7.503, 5.835, 10.342], [1.21, 3.66, 10.338], [2.466, 5.839, 10.338], [3.724, 8.017, 10.342], [1.913, 1.805, 12.688], [3.179, 3.982, 12.679], [4.432, 6.157, 12.632], [5.683, 8.333, 12.607], [6.947, 10.506, 12.654], [0.677, 8.319, 12.713], [4.51, 10.466, 11.848], [5.778, 3.928, 11.846], [7.035, 6.107, 11.84], [0.743, 3.93, 11.833], [1.996, 6.109, 11.838], [3.251, 8.288, 11.847], [0.624, 1.091, 12.71], [1.893, 3.271, 12.669], [3.163, 5.44, 12.624], [4.422, 7.616, 12.632], [5.669, 9.792, 12.665], [6.928, 11.969, 12.684], [3.069, 9.847, 11.844], [4.335, 3.309, 11.84], [5.596, 5.485, 11.835], [6.855, 7.664, 11.829], [0.559, 5.485, 11.829], [1.812, 7.665, 11.836], [5.422, 8.384, 14.839], [7.706, 10.884, 14.782], [6.647, 13.824, 14.65], [9.736, 13.294, 14.67], [8.754, 16.285, 14.808], [11.982, 15.767, 14.675], [11.013, 10.15, 14.832], [6.92, 15.737, 17.205], [9.106, 9.51, 17.219], [8.048, 12.698, 17.233], [11.232, 12.028, 17.247], [10.225, 15.134, 17.218], [5.899, 10.194, 17.242], [12.377, 17.607, 17.219], [5.525, 8.278, 19.756], [7.681, 10.768, 19.756], [6.603, 13.88, 19.756], [9.838, 13.258, 19.756], [8.76, 16.37, 19.756], [11.994, 15.748, 19.756], [10.916, 10.145, 19.756], [6.962, 15.748, 22.318], [9.119, 9.523, 22.318], [8.041, 12.635, 22.318], [11.276, 12.013, 22.318], [10.197, 15.126, 22.318], [5.884, 10.145, 22.318], [12.354, 17.616, 22.318]]}, "notes_on_the_results": {"warnings": ["The film lies on a thinner slab than the surface energy is for, and wasn't tried on a thicker one."]}, "run_times": ["search of a film's placings with PET-MAD (124 atoms): 66 s on 16 vCPUs (AMD EPYC).", "r²SCAN+rVV10 relaxation of a slab, 5 runs (28 to 124 atoms): 21 to 248 s each on 16 vCPUs (AMD EPYC).", "r²SCAN+rVV10 levels of a slab (124 atoms): 56 s on 16 vCPUs (AMD EPYC)."]}